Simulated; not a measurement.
{"formula": "ZnBeS2", "space_group": "R3m", "property": "Pockels effect", "method": {"name": "r²SCAN perturbation theory for χ⁽²⁾, the Raman tensors, the Born charges and the vibrations at Γ, in a clamped cell at 0 K and at low optical frequency", "program": "The DFT code, with our own scripts for combining those by Veithen, Gonze and Ghosez's formula", "known_error": "In our tests on ten bulk crystals with gaps over 1.5 eV in r²SCAN, a main entry was typically 16% from the measured one and 0.6 to 1.3 times it, but three or four times off against films of AlN and GaN, and other entries were rougher."}, "notes": ["r is in Voigt's notation, with x along a and z along c. Symmetry gives the entries that aren't listed, and all change sign in the inverted crystal.", "Each largest value is over all polarisations of the light and directions of the field. The field's sense, which isn't given, is the one that makes r positive, and its parts' signs follow that.", "A field E changes the refractive index n by −n³rE/2.", "The remaining notes are on the crystal's structure and ground state.", "The gap in r²SCAN is typically 20 to 30% too narrow, by our tests."], "structure": {"cell": {"a": 3.629, "c": 17.867}, "sites": [["Zn", "3a", 0, 0, 0], ["Be", "3a", 0, 0, 0.4994], ["S", "3a", 0, 0, 0.1297], ["S", "3a", 0, 0, 0.6162]], "relaxed_in": "r²SCAN", "starting_structure": "a calculated one from the Materials Project"}, "values": {"largest_r_pm_per_V": 1.08, "largest_n3r_pm_per_V": 13.0, "largest_n3r_over_the_permittivity_along_the_field_pm_per_V": 1.68, "of_the_largest_r": {"light_polarised": "along c", "field": "along c", "electrons_part_pm_per_V": 1.09, "ions_part_pm_per_V": -0.01, "clamped_permittivity_along_the_field": 7.76, "vibrations_that_give_most": [{"frequency_cm-1": 269, "part_pm_per_V": 0.34, "kinetic_energy": "52% on Zn and 45% on S"}, {"frequency_cm-1": 572, "part_pm_per_V": -0.18, "kinetic_energy": "89% on Be and 11% on S"}, {"frequency_cm-1": 361, "part_pm_per_V": -0.17, "kinetic_energy": "98% on S"}]}, "r_pm_per_V": {"r33": -1.08, "r22": 0.42, "r51": 0.28, "r13": 0.25}, "electrons_parts_pm_per_V": {"r33": -1.09, "r22": 0.58, "r51": 0.34, "r13": 0.35}, "ions_parts_pm_per_V": {"r33": 0.01, "r22": -0.17, "r51": -0.06, "r13": -0.1}, "refractive_indices_for_light_polarised": {"across c": 2.267, "along c": 2.296}}, "ground_state": {"method": "r²SCAN", "program": "dft", "energy_above_hull_meV_per_atom": 51, "magnetic_order": "none"}, "notes_on_the_results": {"notes": ["The electrons' response keeps r²SCAN's own gap, which is about 3.5 eV on its k-mesh, though a mesh can miss the band edges. The cell is clamped, as above its acoustic resonances, so the part that a piezoelectric strain adds is left out.", "The product n³r is largest for about the same light and field as r.", "The ratio of n³r to the clamped permittivity along the field is largest for about the same light and field as r."]}, "run_times": {"this_property": ["r²SCAN DFPT Raman tensors and χ⁽²⁾ with their ground state (4 atoms, 5×5×5 k-mesh, 8×8×8 k-mesh for the density and further k-points of its own for the field's response): 27 s on 16 vCPUs (Intel Xeon).", "r²SCAN DFPT Γ-point phonons, permittivity and Born charges with their ground state (4 atoms, 196 k-points, further k-points of its own for the field's response): 4 s on one H100 GPU.", "Together these used 7.2 vCPU-minutes and 4 s of an H100."]}}